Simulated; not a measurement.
{"series": "O replaced by 2 X (3.1 per nm², or 4/9 for each (1×1) cell of the unreconstructed face), on a rearranged form of bare anatase TiO₂(001)", "what_changes": "the halogen X", "about": "These values are gathered from the members' own records, and the series may have further members that aren't given here. A pair of members is compared in the methods that have both. The methods disagree on it if two put it in opposite orders, each by more than any stated margin, and it's otherwise too close to tell if one is within that margin. Signs are counted likewise. A percentage is null where the mean size is within the margin. Agreement between methods doesn't show that they're right.", "quantities": [{"quantity": "the mean energy of O(surface) + 2 HX(g) → 2 X(surface) + H₂O(g), in eV", "methods_and_checks": ["r²SCAN+rVV10, on the lowest structures that a search on learned potentials and DFT's relaxations found. A mean or a change counts from the starting surface. RPBE, rev-vdW-DF2 and HSE06 are single points on the r²SCAN+rVV10 structures and lattice, and of those only rev-vdW-DF2 has dispersion. The cell keeps the untreated lattice, so a modified layer can be strained. Energies have no zero-point, thermal or spin–orbit terms, and none is a barrier. These values haven't been checked against measurements. The starting surface is a rearranged form, which a search with nothing added found below the surface as it was first made."], "members": [{"member": "F", "note": "Back bonds broken in the cell, besides those of the atoms that were exchanged: 1. Added atoms that lie beneath a neighbour: 0. Atoms other than H, N, O, S and halogens that lie over 1.2 Å from the starting places that they best match: 2 Ti (up to 2.6 Å). New bonds among the surface's own atoms: 6 Ti–O. These changes count from the rearranged start. Of the back bonds of the surface as it was first made it breaks fewer (none), so some may only undo that rearrangement.", "r²SCAN+rVV10": -2.3, "RPBE": -1.5, "rev-vdW-DF2": -1.98, "HSE06": -1.98}, {"member": "Cl", "note": "Back bonds broken in the cell, besides those of the atoms that were exchanged: 0. Added atoms that lie beneath a neighbour: 0. Atoms other than H, N, O, S and halogens that lie over 1.2 Å from the starting places that they best match: 2 Ti (up to 3.4 Å). New bonds among the surface's own atoms: 3 Ti–O.", "r²SCAN+rVV10": -1.63, "RPBE": -0.68, "rev-vdW-DF2": -1.37, "HSE06": -1.25}, {"member": "Br", "note": "Back bonds broken in the cell, besides those of the atoms that were exchanged: 1. Added atoms that lie beneath a neighbour: 1. Atoms other than H, N, O, S and halogens that lie over 1.2 Å from the starting places that they best match: 2 Ti (up to 3.5 Å). New bonds among the surface's own atoms: 4 Ti–O.", "r²SCAN+rVV10": -1.65, "RPBE": -0.67, "rev-vdW-DF2": -1.38, "HSE06": -1.22}], "agreement": {"margin": 0.03, "all methods": {"on_each_member's_sign": {"agree": 3, "disagree": 0}, "on_each_pair's_order": {"agree": 2, "disagree": 0, "too_close_to_tell": 1}}, "RPBE against r²SCAN+rVV10": {"on_each_member's_sign": {"agree": 3, "disagree": 0}, "on_each_pair's_order": {"agree": 2, "disagree": 0, "too_close_to_tell": 1}, "mean_difference": 0.91, "mean_absolute_difference_as_percent_of_the_mean_size": 48.9, "mean_absolute_difference_in_changes_between_members_as_percent_of_their_mean_size": 26.9}, "rev-vdW-DF2 against r²SCAN+rVV10": {"on_each_member's_sign": {"agree": 3, "disagree": 0}, "on_each_pair's_order": {"agree": 2, "disagree": 0, "too_close_to_tell": 1}, "mean_difference": 0.283, "mean_absolute_difference_as_percent_of_the_mean_size": 15.2, "mean_absolute_difference_in_changes_between_members_as_percent_of_their_mean_size": 9.0}, "HSE06 against r²SCAN+rVV10": {"on_each_member's_sign": {"agree": 3, "disagree": 0}, "on_each_pair's_order": {"agree": 2, "disagree": 0, "too_close_to_tell": 1}, "mean_difference": 0.377, "mean_absolute_difference_as_percent_of_the_mean_size": 20.3, "mean_absolute_difference_in_changes_between_members_as_percent_of_their_mean_size": 16.4}}}, {"quantity": "the rise of the vacuum level over the slab's inside, in eV", "methods_and_checks": ["r²SCAN+rVV10, on the lowest structures that a search on learned potentials and DFT's relaxations found. A mean or a change counts from the starting surface. RPBE, rev-vdW-DF2 and HSE06 are single points on the r²SCAN+rVV10 structures and lattice, and of those only rev-vdW-DF2 has dispersion. The cell keeps the untreated lattice, so a modified layer can be strained. Energies have no zero-point, thermal or spin–orbit terms, and none is a barrier. These values haven't been checked against measurements. The starting surface is a rearranged form, which a search with nothing added found below the surface as it was first made. A rebuilt layer's shift of levels depends on the structure that its search ended in, which all the methods share. In 76 such layers a second search moved it by a mean 22% (0.24 eV) in r²SCAN+rVV10, and by up to 2 eV, with a change of sign. It moved 78 plain overlayers' shifts by a mean 4%, and seven of those by 0.05 to 0.5 eV."], "members": [{"member": "F", "r²SCAN+rVV10": 1.28, "RPBE": 1.22, "rev-vdW-DF2": 1.2, "HSE06": 1.37}, {"member": "Cl", "r²SCAN+rVV10": 1.16, "RPBE": 1.16, "rev-vdW-DF2": 1.04, "HSE06": 1.21}, {"member": "Br", "r²SCAN+rVV10": 0.9, "RPBE": 0.9, "rev-vdW-DF2": 0.76, "HSE06": 0.92}], "agreement": {"margin": 0.03, "all methods": {"on_each_member's_sign": {"agree": 3, "disagree": 0}, "on_each_pair's_order": {"agree": 3, "disagree": 0}}, "RPBE against r²SCAN+rVV10": {"on_each_member's_sign": {"agree": 3, "disagree": 0}, "on_each_pair's_order": {"agree": 3, "disagree": 0}, "mean_difference": -0.02, "mean_absolute_difference_as_percent_of_the_mean_size": 1.8, "mean_absolute_difference_in_changes_between_members_as_percent_of_their_mean_size": 15.8}, "rev-vdW-DF2 against r²SCAN+rVV10": {"on_each_member's_sign": {"agree": 3, "disagree": 0}, "on_each_pair's_order": {"agree": 3, "disagree": 0}, "mean_difference": -0.113, "mean_absolute_difference_as_percent_of_the_mean_size": 10.2, "mean_absolute_difference_in_changes_between_members_as_percent_of_their_mean_size": 15.8}, "HSE06 against r²SCAN+rVV10": {"on_each_member's_sign": {"agree": 3, "disagree": 0}, "on_each_pair's_order": {"agree": 3, "disagree": 0}, "mean_difference": 0.0533, "mean_absolute_difference_as_percent_of_the_mean_size": 4.8, "mean_absolute_difference_in_changes_between_members_as_percent_of_their_mean_size": 18.4}}}, {"quantity": "the energy to take off TiX₄(g), in eV", "methods_and_checks": ["r²SCAN+rVV10. Each value is one local removal from the lowest structure that a search found, with ligands from within 5 Å. What stays behind was only relaxed, so a value is an upper bound, and can jump by several eV between members with the atom that was within reach and how well its hole heals. All the methods share those structures, so their agreement doesn't make such a jump a trend in etching. None has been checked against a measurement. RPBE, rev-vdW-DF2 and HSE06 are single points on the r²SCAN+rVV10 structures and lattice, and of those only rev-vdW-DF2 has dispersion. The cell keeps the untreated lattice, so a modified layer can be strained. Energies have no zero-point, thermal or spin–orbit terms, and none is a barrier."], "members": [{"member": "F", "note": "Bonds cut: 3 Ti–O and 3 Ti–F. It had 3 of its 4 ligands, and took 1 from other atoms.", "r²SCAN+rVV10": 5.21, "RPBE": 2.72, "rev-vdW-DF2": 4.39, "HSE06": 4.28}, {"member": "Cl", "note": "Bonds cut: 2 Ti–O and 4 Ti–Cl. It had 3 of its 4 ligands, and took 1 from other atoms.", "r²SCAN+rVV10": 3.22, "RPBE": 1.14, "rev-vdW-DF2": 2.71, "HSE06": 2.44}, {"member": "Br", "note": "Bonds cut: 3 Ti–O and 4 Ti–Br. It had 2 of its 4 ligands, and took 2 from other atoms.", "r²SCAN+rVV10": 3.53, "RPBE": 0.43, "rev-vdW-DF2": 2.9, "HSE06": 2.02}], "agreement": {"margin": 0.03, "all methods": {"on_each_member's_sign": {"agree": 3, "disagree": 0}, "on_each_pair's_order": {"agree": 2, "disagree": 1}}, "RPBE against r²SCAN+rVV10": {"on_each_member's_sign": {"agree": 3, "disagree": 0}, "on_each_pair's_order": {"agree": 2, "disagree": 1}, "mean_difference": -2.56, "mean_absolute_difference_as_percent_of_the_mean_size": 64.1, "mean_absolute_difference_in_changes_between_members_as_percent_of_their_mean_size": 51.3}, "rev-vdW-DF2 against r²SCAN+rVV10": {"on_each_member's_sign": {"agree": 3, "disagree": 0}, "on_each_pair's_order": {"agree": 3, "disagree": 0}, "mean_difference": -0.653, "mean_absolute_difference_as_percent_of_the_mean_size": 16.4, "mean_absolute_difference_in_changes_between_members_as_percent_of_their_mean_size": 15.6}, "HSE06 against r²SCAN+rVV10": {"on_each_member's_sign": {"agree": 3, "disagree": 0}, "on_each_pair's_order": {"agree": 2, "disagree": 1}, "mean_difference": -1.07, "mean_absolute_difference_as_percent_of_the_mean_size": 26.9, "mean_absolute_difference_in_changes_between_members_as_percent_of_their_mean_size": 36.7}}}]}